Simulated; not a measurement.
{"material": "TiRu on 6H-SiC(0001)", "family": "contacts to silicon carbide", "design": {"semiconductor": "6H-SiC", "face": "(0001)", "contact": "TiRu"}, "name": "TiRu on 6H-SiC(0001)", "semiconductor": "6H-SiC", "semiconductor_face": "(0001)", "contact": "TiRu", "contact_structure": "relaxed from COD 1537946", "contact_space_group": "Pm-3m", "spin": "none, so any magnetic order is left out", "terminating_element": null, "segregated_element": null, "method": "Periodic cells of alternating semiconductor and contact, each with two interfaces and its own orientation of the contact, which takes the strain. The learned potential PET-MAD chose each cell's endings and arrangement. Our DFT code then relaxed all but the semiconductor's middle in r²SCAN (PAW, 480 eV). A barrier joins r²SCAN's Fermi level to the bulk's HSE06 band edges through the electrostatic potential in that middle, with spin–orbit coupling in the valence edge. It is the named face's, and the interface energy is the mean of that face's and the opposite one's. The interface energy is against the bulk semiconductor and the strained contact, whose strain energy is the learned potential's, at the chemical potentials given, which are in the middle of any range that is left free, and against the pure element for any added atoms. That with no reservoir has each cell at the potentials that favour it least, of those that the two crystals allow. A relaxation has settled once its forces are under 0.12 eV/Å and the next step promises under 0.03 eV, or once they are under 0.35 eV/Å and two steps have gained under 0.03 eV.", "check_against_measurements": {"summary": "This method failed its comparison with measurements on such contacts. Against 8 published barriers of cleanly laid or reacted contacts on bare 6H-SiC, it was 0.39 eV off (root mean square), and 0.18 eV too high on average. Seven more, on oxygen-covered 3C-SiC, were 0.71 eV too low. Over all 15, the difference between two contacts was 0.51 eV off, which is worse than the 0.41 eV of predicting none, and had the right sign in only 12 of 23 pairs that differ by 0.2 eV or more. Most compounds, and interface energies, are unchecked. The calculated gaps are 0.11 to 0.14 eV under the measured ones in Hara's thesis (Kyoto University). So these values are this method's, and aren't known to be a real contact's.", "properties": {}}, "notes": ["with one cell, the barrier is that of the arrangement found, and another search could give a different one", "on this polar face the barrier is rough, as the potential's slope in the semiconductor's middle is followed in a straight line to the face", "every interface is clean and at 0 K; the search lets the outer 3 to 4 Å of each crystal mix, which for a reactive metal can take up most or all of the contact, as that may be only 11 Å thick", "the search is short and can miss the lowest arrangement, and the barriers have no image lowering or band bending", "the k-mesh is shifted to leave out the zone's centre, so states at a band's very edge aren't sampled; a negative barrier means that the Fermi level lies in the band, and its size is rough", "VASP supplied the band edges' small steps from the k-mesh to the true extrema, and the spin–orbit shift", "the search could add or remove outer atoms, so the element that meets the contact needn't be the one that usually ends this face"], "electron_barrier_eV": 1.09, "hole_barrier_eV": 1.82, "hse06_band_gap_eV": 2.91, "interface_energy_J_per_m2": 2.19, "interface_energy_with_no_reservoir_J_per_m2": 2.56, "values_are": "means over the cells", "cells_without_a_result": 0, "barrier_standard_error_eV": 0.27, "barrier_standard_error_is": "from the 0.27 eV by which such a contact's cells usually scatter", "chemical_potentials_against_the_elements_eV": {"Si": -0.36, "C": -0.36, "Ti": -0.85, "Ru": -0.85}, "cells": [{"contact_face": "(111)", "contact_strains_percent": [6.4, 6.4], "area_angstrom2": 73.8, "formula": "C72Ru28Si77Ti30", "electron_barrier_eV": 1.09, "hole_barrier_eV": 1.82, "interface_energy_J_per_m2": 2.19, "rough_electron_barrier_at_the_opposite_face_eV": 1.84, "k_mesh": [4, 4, 1], "largest_force_eV_per_angstrom": 0.107, "relaxation_settled": true, "thickest_mixed_layer_angstrom": 0.0, "contact_atoms": 58, "contact_atoms_over_3.6_angstrom_from_the_semiconductors": 36, "structure_from_the_learned_potential": {"lattice_angstrom": [[9.23, 0.0, 0.0], [-4.615, 7.993, 0.0], [4.616, -3.719, 33.742]], "species": ["Ru", "Ru", "Ru", "Ru", "Ti", "Ti", "Ti", "Ti", "Ru", "Ru", "Ru", "Ru", "Ti", "Ti", "Ti", "Si", "Si", "Si", "Si", "Si", "Si", "C", "C", "C", "C", "C", "C", "C", "C", "C", "Si", "Si", "Si", "Si", "Si", "Si", "Si", "Si", "Si", "C", "C", "C", "C", "C", "C", "C", "C", "C", "Si", "Si", "Si", "Si", "Si", "Si", "Si", "Si", "Si", "C", "C", "C", "C", "C", "C", "C", "C", "C", "Si", "Si", "Si", "Si", "Si", "Si", "Si", "Si", "Si", "C", "C", "C", "C", "C", "C", "C", "C", "C", "Si", "Si", "Si", "Si", "Si", "Si", "Si", "Si", "Si", "C", "C", "C", "C", "C", "C", "C", "C", "C", "Si", "Si", "Si", "Si", "Si", "Si", "Si", "Si", "Si", "C", "C", "C", "C", "C", "C", "C", "C", "C", "Si", "Si", "Si", "Si", "Si", "Si", "Si", "Si", "Si", "C", "C", "C", "C", "C", "C", "C", "C", "C", "Si", "Si", "Si", "Si", "Si", "Si", "Si", "Si", "Si", "C", "C", "C", "C", "C", "C", "C", "C", "C", "Si", "Si", "Si", "Si", "Si", "Si", "Si", "Si", "Ti", "Ru", "Ti", "Ti", "Ru", "Ru", "Ru", "Ti", "Ti", "Ti", "Ti", "Ru", "Ru", "Ru", "Ru", "Ti", "Ti", "Ti", "Ti", "Ru", "Ru", "Ru", "Ru", "Ti", "Ti", "Ti", "Ti", "Ru", "Ru", "Ru", "Ru", "Ti", "Ti", "Ti", "Ti", "Ru", "Ru", "Ru", "Ru", "Ti", "Ti", "Ti", "Ti"], "cartesian_positions_angstrom": [[1.537, 7.987, -12.914], [1.536, 0.037, -12.804], [-0.735, 3.971, -12.81], [3.807, 3.97, -12.808], [6.152, 2.694, -12.072], [3.873, 6.641, -12.068], [-0.798, 6.638, -12.068], [1.534, 2.662, -11.908], [-3.078, 5.322, -11.343], [8.257, 1.21, -11.182], [1.538, 5.558, -11.187], [4.049, 1.211, -11.18], [4.213, 4.207, -10.162], [-1.144, 4.208, -10.159], [-3.076, 7.561, -10.162], [6.152, 1.46, -9.809], [2.802, 7.261, -9.808], [0.271, 7.259, -9.807], [0.322, 1.958, -9.497], [1.535, 4.066, -9.498], [2.748, 1.958, -9.498], [4.582, 4.422, -7.986], [-1.509, 4.423, -7.985], [-3.077, 7.14, -7.985], [0.008, 7.11, -7.897], [6.151, 1.765, -7.897], [3.066, 7.109, -7.897], [0.016, 1.785, -7.699], [1.537, 4.421, -7.7], [3.058, 1.786, -7.7], [-3.079, 5.328, -7.451], [-0.033, 5.328, -7.261], [-1.556, 2.691, -7.263], [-1.556, 7.964, -7.261], [-4.6, 7.963, -7.262], [4.629, 2.692, -7.262], [3.107, 5.328, -7.261], [6.152, -0.001, -7.228], [1.537, 2.664, -7.051], [-0.001, -0.013, -5.352], [7.681, 2.67, -5.353], [6.152, 5.329, -5.434], [-1.54, 7.981, -5.35], [1.537, 2.664, -5.229], [-0.012, 5.334, -5.35], [1.537, 7.994, -5.34], [4.624, 2.67, -5.352], [3.087, 5.334, -5.351], [3.08, 7.103, -4.722], [6.153, 1.782, -4.722], [4.632, 4.45, -4.745], [-3.078, 7.085, -4.745], [-0.018, 1.766, -4.709], [-1.557, 4.45, -4.745], [-0.005, 7.102, -4.721], [3.093, 1.767, -4.71], [1.538, 4.46, -4.71], [3.077, 7.105, -2.831], [6.153, 1.776, -2.831], [4.615, 4.441, -2.831], [-3.077, 7.105, -2.831], [0.0, 1.776, -2.831], [-1.538, 4.441, -2.831], [0.0, 7.105, -2.831], [3.077, 1.776, -2.831], [1.538, 4.441, -2.831], [1.538, 6.217, -2.204], [4.615, 0.888, -2.204], [3.077, 3.553, -2.204], [4.615, 6.217, -2.204], [7.692, 0.888, -2.204], [6.153, 3.553, -2.204], [-1.538, 6.217, -2.204], [1.538, 0.888, -2.204], [0.0, 3.553, -2.204], [1.538, 6.217, -0.317], [4.615, 0.888, -0.317], [3.077, 3.553, -0.317], [4.615, 6.217, -0.317], [7.692, 0.888, -0.317], [6.153, 3.553, -0.317], [-1.538, 6.217, -0.317], [1.538, 0.888, -0.317], [0.0, 3.553, -0.317], [0.0, 0.0, 0.314], [7.692, 2.664, 0.314], [6.153, 5.329, 0.314], [-1.538, 7.993, 0.314], [1.538, 2.664, 0.314], [0.0, 5.329, 0.314], [1.538, 7.993, 0.314], [4.615, 2.664, 0.314], [3.077, 5.329, 0.314], [0.0, 0.0, 2.206], [7.692, 2.664, 2.206], [6.153, 5.329, 2.206], [-1.538, 7.993, 2.206], [1.538, 2.664, 2.206], [0.0, 5.329, 2.206], [1.538, 7.993, 2.206], [4.615, 2.664, 2.206], [3.077, 5.329, 2.206], [1.538, 6.217, 2.831], [4.615, 0.888, 2.831], [3.077, 3.553, 2.831], [4.615, 6.217, 2.831], [7.692, 0.888, 2.831], [6.153, 3.553, 2.831], [-1.538, 6.217, 2.831], [1.538, 0.888, 2.831], [0.0, 3.553, 2.831], [1.539, 6.221, 4.714], [4.621, 0.892, 4.727], [3.079, 3.552, 4.717], [4.612, 6.216, 4.721], [7.686, 0.892, 4.727], [6.154, 3.551, 4.729], [-1.536, 6.216, 4.722], [1.538, 0.891, 4.721], [-0.003, 3.551, 4.717], [3.073, 7.108, 5.346], [6.153, 1.78, 5.373], [4.614, 4.438, 5.352], [-3.077, 7.105, 5.338], [-0.005, 1.776, 5.347], [-1.537, 4.438, 5.352], [0.003, 7.107, 5.346], [3.081, 1.776, 5.347], [1.538, 4.443, 5.328], [1.539, 4.445, 7.2], [-3.077, 7.105, 7.212], [0.004, 7.11, 7.236], [3.073, 7.11, 7.236], [-0.002, 1.771, 7.24], [3.079, 1.77, 7.239], [-1.536, 4.443, 7.247], [4.613, 4.442, 7.246], [6.153, 1.784, 7.301], [1.538, 2.678, 7.82], [0.014, 5.331, 7.845], [3.064, 5.331, 7.844], [-3.077, 5.349, 7.875], [-1.55, 7.976, 7.874], [-4.604, 7.976, 7.874], [1.538, 7.976, 7.887], [4.588, 2.678, 7.899], [-1.512, 2.678, 7.9], [1.536, 2.696, 9.684], [-3.078, 5.343, 9.731], [3.049, 5.326, 9.725], [0.026, 5.325, 9.728], [-1.546, 7.963, 9.735], [4.618, 7.965, 9.735], [1.535, 7.945, 9.797], [4.558, 2.685, 9.846], [-1.488, 2.686, 9.845], [6.151, 1.771, 10.244], [2.939, 1.691, 10.389], [0.132, 1.692, 10.39], [4.624, 4.558, 10.4], [-1.548, 4.559, 10.399], [1.539, 4.437, 10.437], [3.146, 7.064, 10.439], [-0.072, 7.062, 10.444], [-3.076, 7.124, 10.884], [6.157, 0.23, 12.042], [4.59, 2.597, 12.133], [7.712, 2.599, 12.133], [-0.654, 5.528, 12.525], [3.716, 5.533, 12.519], [1.54, 1.736, 12.521], [6.151, 4.558, 13.243], [3.792, 0.139, 13.216], [8.514, 0.139, 13.216], [1.533, 4.226, 13.288], [-3.08, 6.973, 14.011], [1.533, 6.823, 14.237], [-0.726, 2.953, 14.275], [3.796, 2.956, 14.274], [1.537, 1.57, 14.948], [-0.753, 5.603, 14.955], [6.152, 1.639, 14.726], [3.821, 5.602, 14.952], [3.839, 0.262, 15.778], [1.535, 4.258, 15.87], [8.463, 0.261, 15.777], [6.15, 4.301, 15.786], [-0.785, 2.928, 16.679], [-3.08, 6.928, 16.644], [3.858, 2.928, 16.678], [1.536, 6.96, 16.627], [1.537, 1.584, 17.499], [-0.774, 5.613, 17.537], [6.152, 1.602, 17.466], [3.846, 5.613, 17.536], [6.151, 4.272, 18.39], [8.444, 0.261, 18.357], [1.537, 4.291, 18.355], [3.859, 0.262, 18.357], [-0.753, 2.919, 19.194], [-3.079, 6.958, 19.186], [3.827, 2.919, 19.195], [1.537, 6.941, 19.281], [3.851, 5.598, 20.058], [6.153, 1.613, 20.042], [-0.777, 5.598, 20.056], [1.536, 1.606, 19.98]]}, "structure_relaxed_in_r2scan": {"lattice_angstrom": [[9.23, 0.0, 0.0], [-4.615, 7.993, 0.0], [4.602, -3.714, 33.739]], "species": ["Ru", "Ru", "Ru", "Ru", "Ti", "Ti", "Ti", "Ti", "Ru", "Ru", "Ru", "Ru", "Ti", "Ti", "Ti", "Si", "Si", "Si", "Si", "Si", "Si", "C", "C", "C", "C", "C", "C", "C", "C", "C", "Si", "Si", "Si", "Si", "Si", "Si", "Si", "Si", "Si", "C", "C", "C", "C", "C", "C", "C", "C", "C", "Si", "Si", "Si", "Si", "Si", "Si", "Si", "Si", "Si", "C", "C", "C", "C", "C", "C", "C", "C", "C", "Si", "Si", "Si", "Si", "Si", "Si", "Si", "Si", "Si", "C", "C", "C", "C", "C", "C", "C", "C", "C", "Si", "Si", "Si", "Si", "Si", "Si", "Si", "Si", "Si", "C", "C", "C", "C", "C", "C", "C", "C", "C", "Si", "Si", "Si", "Si", "Si", "Si", "Si", "Si", "Si", "C", "C", "C", "C", "C", "C", "C", "C", "C", "Si", "Si", "Si", "Si", "Si", "Si", "Si", "Si", "Si", "C", "C", "C", "C", "C", "C", "C", "C", "C", "Si", "Si", "Si", "Si", "Si", "Si", "Si", "Si", "Si", "C", "C", "C", "C", "C", "C", "C", "C", "C", "Si", "Si", "Si", "Si", "Si", "Si", "Si", "Si", "Ti", "Ru", "Ti", "Ti", "Ru", "Ru", "Ru", "Ti", "Ti", "Ti", "Ti", "Ru", "Ru", "Ru", "Ru", "Ti", "Ti", "Ti", "Ti", "Ru", "Ru", "Ru", "Ru", "Ti", "Ti", "Ti", "Ti", "Ru", "Ru", "Ru", "Ru", "Ti", "Ti", "Ti", "Ti", "Ru", "Ru", "Ru", "Ru", "Ti", "Ti", "Ti", "Ti"], "cartesian_positions_angstrom": [[1.546, 7.986, -12.935], [1.537, 0.017, -12.823], [-0.744, 3.979, -12.835], [3.83, 3.984, -12.838], [6.152, 2.694, -12.068], [3.877, 6.638, -12.065], [-0.796, 6.642, -12.066], [1.532, 2.671, -11.928], [-3.08, 5.323, -11.342], [8.236, 1.209, -11.183], [1.532, 5.576, -11.194], [4.07, 1.199, -11.184], [4.232, 4.223, -10.122], [-1.164, 4.226, -10.127], [-3.077, 7.542, -10.121], [6.151, 1.432, -9.792], [2.78, 7.271, -9.794], [0.293, 7.271, -9.792], [0.32, 1.958, -9.517], [1.54, 4.072, -9.517], [2.76, 1.957, -9.516], [4.585, 4.423, -7.982], [-1.51, 4.423, -7.982], [-3.078, 7.139, -7.981], [0.01, 7.109, -7.9], [6.152, 1.764, -7.901], [3.066, 7.109, -7.902], [0.023, 1.789, -7.715], [1.538, 4.412, -7.715], [3.052, 1.789, -7.713], [-3.078, 5.328, -7.431], [-0.032, 5.327, -7.259], [-1.554, 2.69, -7.26], [-1.554, 7.967, -7.259], [-4.601, 7.967, -7.259], [4.628, 2.69, -7.259], [3.106, 5.328, -7.259], [6.152, -0.001, -7.213], [1.537, 2.664, -7.051], [-0.001, -0.011, -5.351], [7.681, 2.67, -5.351], [6.152, 5.328, -5.426], [-1.539, 7.983, -5.351], [1.537, 2.664, -5.232], [-0.01, 5.334, -5.352], [1.537, 7.993, -5.332], [4.624, 2.67, -5.351], [3.084, 5.334, -5.351], [3.082, 7.102, -4.72], [6.153, 1.782, -4.72], [4.63, 4.45, -4.74], [-3.077, 7.086, -4.741], [-0.017, 1.767, -4.708], [-1.555, 4.45, -4.741], [-0.006, 7.102, -4.72], [3.092, 1.767, -4.708], [1.538, 4.458, -4.707], [3.077, 7.105, -2.831], [6.153, 1.776, -2.831], [4.615, 4.441, -2.831], [-3.077, 7.105, -2.831], [0.0, 1.776, -2.831], [-1.538, 4.441, -2.831], [0.0, 7.105, -2.831], [3.077, 1.776, -2.831], [1.538, 4.441, -2.831], [1.538, 6.217, -2.204], [4.615, 0.888, -2.204], [3.077, 3.553, -2.204], [4.615, 6.217, -2.204], [7.692, 0.888, -2.204], [6.153, 3.553, -2.204], [-1.538, 6.217, -2.204], [1.538, 0.888, -2.204], [0.0, 3.553, -2.204], [1.538, 6.217, -0.317], [4.615, 0.888, -0.317], [3.077, 3.553, -0.317], [4.615, 6.217, -0.317], [7.692, 0.888, -0.317], [6.153, 3.553, -0.317], [-1.538, 6.217, -0.317], [1.538, 0.888, -0.317], [0.0, 3.553, -0.317], [0.0, 0.0, 0.314], [7.692, 2.664, 0.314], [6.153, 5.329, 0.314], [-1.538, 7.993, 0.314], [1.538, 2.664, 0.314], [0.0, 5.329, 0.314], [1.538, 7.993, 0.314], [4.615, 2.664, 0.314], [3.077, 5.329, 0.314], [0.0, 0.0, 2.206], [7.692, 2.664, 2.206], [6.153, 5.329, 2.206], [-1.538, 7.993, 2.206], [1.538, 2.664, 2.206], [0.0, 5.329, 2.206], [1.538, 7.993, 2.206], [4.615, 2.664, 2.206], [3.077, 5.329, 2.206], [1.538, 6.217, 2.831], [4.615, 0.888, 2.831], [3.077, 3.553, 2.831], [4.615, 6.217, 2.831], [7.692, 0.888, 2.831], [6.153, 3.553, 2.831], [-1.538, 6.217, 2.831], [1.538, 0.888, 2.831], [0.0, 3.553, 2.831], [1.538, 6.221, 4.714], [4.619, 0.891, 4.727], [3.078, 3.552, 4.718], [4.612, 6.215, 4.72], [7.686, 0.892, 4.727], [6.153, 3.552, 4.731], [-1.536, 6.215, 4.721], [1.538, 0.891, 4.72], [-0.003, 3.552, 4.718], [3.073, 7.108, 5.341], [6.152, 1.78, 5.365], [4.613, 4.439, 5.348], [-3.078, 7.105, 5.328], [-0.005, 1.776, 5.342], [-1.537, 4.439, 5.349], [0.002, 7.107, 5.342], [3.079, 1.776, 5.341], [1.538, 4.444, 5.326], [1.538, 4.448, 7.199], [-3.078, 7.104, 7.198], [0.004, 7.107, 7.234], [3.071, 7.11, 7.232], [-0.006, 1.773, 7.236], [3.077, 1.774, 7.234], [-1.535, 4.442, 7.249], [4.61, 4.441, 7.247], [6.152, 1.783, 7.299], [1.535, 2.679, 7.816], [0.014, 5.331, 7.852], [3.061, 5.333, 7.848], [-3.078, 5.348, 7.857], [-1.552, 7.978, 7.848], [-4.604, 7.977, 7.849], [1.537, 7.977, 7.884], [4.588, 2.676, 7.897], [-1.516, 2.676, 7.9], [1.533, 2.699, 9.674], [-3.078, 5.335, 9.716], [3.047, 5.332, 9.724], [0.027, 5.329, 9.732], [-1.54, 7.974, 9.709], [4.613, 7.974, 9.711], [1.536, 7.956, 9.801], [4.555, 2.683, 9.855], [-1.493, 2.681, 9.863], [6.142, 1.772, 10.282], [2.93, 1.69, 10.383], [0.141, 1.688, 10.392], [4.625, 4.567, 10.41], [-1.553, 4.563, 10.415], [1.542, 4.432, 10.492], [3.156, 7.069, 10.453], [-0.082, 7.071, 10.449], [-3.08, 7.128, 10.814], [6.146, 0.184, 12.046], [4.551, 2.622, 12.153], [7.714, 2.598, 12.15], [-0.64, 5.503, 12.538], [3.726, 5.502, 12.541], [1.553, 1.745, 12.521], [6.159, 4.612, 13.282], [3.775, 0.108, 13.276], [8.547, 0.111, 13.28], [1.532, 4.22, 13.328], [-3.07, 6.971, 14.08], [1.554, 6.836, 14.252], [-0.728, 2.938, 14.296], [3.811, 2.941, 14.309], [1.55, 1.576, 14.998], [-0.721, 5.597, 15.017], [6.157, 1.639, 14.728], [3.806, 5.595, 15.014], [3.838, 0.249, 15.817], [1.539, 4.271, 15.913], [8.484, 0.257, 15.822], [6.163, 4.294, 15.815], [-0.786, 2.924, 16.715], [-3.072, 6.913, 16.661], [3.871, 2.924, 16.722], [1.54, 6.966, 16.669], [1.542, 1.58, 17.51], [-0.781, 5.617, 17.554], [6.153, 1.608, 17.472], [3.861, 5.613, 17.551], [6.151, 4.277, 18.418], [8.445, 0.254, 18.374], [1.538, 4.3, 18.379], [3.858, 0.254, 18.378], [-0.755, 2.921, 19.202], [-3.084, 6.961, 19.192], [3.824, 2.926, 19.206], [1.531, 6.943, 19.276], [3.836, 5.61, 20.06], [6.149, 1.606, 20.029], [-0.775, 5.605, 20.055], [1.53, 1.608, 19.959]]}}], "notes_on_the_results": {"notes": ["the search could add or remove atoms at the chemical potentials given, as if from a reservoir, and the interface energy includes what that gained; had the two crystals been their only source, with pure elements left over, the same cells would give 2.56 J/m², or less if those elements reacted in turn"]}, "run_times": ["structure search with the learned potential PET-MAD, 2 runs (164 to 207 atoms): 874 to 1,211 s each on 16 vCPUs (AMD EPYC).", "r²SCAN relaxation in our DFT code (207 atoms): 148 s on 16 vCPUs (AMD EPYC).", "r²SCAN single point in our DFT code (207 atoms): 955 s on 16 vCPUs (AMD EPYC)."]}